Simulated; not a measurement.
{"formula": "Li6Zr6HCl18", "space_group": "P1", "property": "vacancy", "of": {"defect": "H vacancy", "charge": 0}, "method": {"name": "r²SCAN supercell, relaxed in a fixed cell", "program": "dft", "known_error": "In 25 pure metals the vacancy's energy was 0.3 eV from the measured one on average and up to 1.1 eV off, and five vacancies other than O's in compounds with a gap were 0.2 to 1.1 eV too low; no alloy or metallic compound was checked, and of magnetic compounds only two oxides, whose O vacancies were 0.3 and 0.9 eV too high."}, "notes": ["Only the neutral defect was calculated, though in a crystal with a gap a charged one may cost less.", "The remaining notes are on the crystal's structure and ground state.", "r²SCAN can choose the wrong magnetic order, or give one to a crystal that really has none."], "caution": "The crystal's structure or ground state is in some doubt; see the notes after the results.", "values": {"formation_energy_with_its_atom_put_in_its_element_eV": null, "element_as": null, "change_of_net_moment_muB": null}, "structure": {"cell": {"a": 8.899, "b": 9.686, "c": 9.702, "alpha": 110.86, "beta": 107.85, "gamma": 107.77}, "sites": [["Li", "1a", 0, 0, 0], ["Li", "1a", 0.0671, 0.5179, 0.693], ["Li", "1a", 0.2531, 0.372, 0.4439], ["Li", "1a", 0.3321, 0.8987, 0.1466], ["Li", "1a", 0.4472, 0.822, 0.5247], ["Li", "1a", 0.8816, 0.0698, 0.626], ["Zr", "1a", 0.4097, 0.3533, 0.8415], ["Zr", "1a", 0.504, 0.3111, 0.1606], ["Zr", "1a", 0.641, 0.6765, 0.2137], ["Zr", "1a", 0.688, 0.2208, 0.9347], ["Zr", "1a", 0.8284, 0.5843, 0.9829], ["Zr", "1a", 0.9142, 0.5366, 0.2982], ["H", "1a", 0.6702, 0.4378, 0.0778], ["Cl", "1a", 0.0349, 0.7494, 0.8838], ["Cl", "1a", 0.1045, 0.2546, 0.5785], ["Cl", "1a", 0.136, 0.7068, 0.2302], ["Cl", "1a", 0.1928, 0.1841, 0.9122], ["Cl", "1a", 0.2226, 0.635, 0.5644], ["Cl", "1a", 0.2945, 0.1443, 0.2615], ["Cl", "1a", 0.3541, 0.6056, 0.9695], ["Cl", "1a", 0.4063, 0.0852, 0.6575], ["Cl", "1a", 0.4552, 0.5494, 0.3347], ["Cl", "1a", 0.5064, 0.0332, 0.0178], ["Cl", "1a", 0.5617, 0.5028, 0.7143], ["Cl", "1a", 0.5986, 0.9395, 0.3773], ["Cl", "1a", 0.7314, 0.9541, 0.7703], ["Cl", "1a", 0.7666, 0.3929, 0.4319], ["Cl", "1a", 0.8192, 0.8592, 0.1245], ["Cl", "1a", 0.8765, 0.3454, 0.8122], ["Cl", "1a", 0.9206, 0.8065, 0.4879], ["Cl", "1a", 0.9765, 0.2883, 0.1739]], "relaxed_in": "r²SCAN", "starting_structure": "a calculated one from the Materials Project"}, "ground_state": {"method": "r²SCAN", "program": "dft", "energy_above_hull_meV_per_atom": 8, "magnetic_order": "ferromagnetic", "kind_of_order_is_decided_in_this_method": false}, "notes_on_the_results": {"notes": ["Its energy isn't settled. It changes the moments of atoms over 5.0 Å away by up to 0.3 μB, so the supercell has left the crystal's magnetic state. In a supercell of 62 atoms that repeats every 11.0 Å, the calculation gave 1.45 eV for the vacancy, against H₂ molecules. The cell's net moment changed by −1.00 μB. A lone vacancy's energy in this crystal may be very different, so nothing here counts as a value. A learned potential (PET-OMat) gave DFT its first guess.", "The remaining notes are on the crystal's structure and ground state.", "The crystal's relaxation began in space group R-3 with 31 atoms in the primitive cell, and didn't keep that symmetry.", "In r²SCAN, a gap as narrow as this crystal's is often half the real one, or less."]}, "run_times": {"this_property": ["The learned potential PET-OMat, relaxations of a supercell with a vacancy (61 atoms, 1 defect position): 45 s on 16 vCPUs (AMD EPYC).", "r²SCAN relaxation in a fixed cell, 2 runs (8 k-points, spin-polarised, 6 steps): 63 s (62 atoms) and 99 s (61 atoms) on 16 vCPUs (AMD EPYC).", "r²SCAN single point, 4 runs (spin-polarised): from 23 s (31 atoms, 16 k-points) to 2.7 min (61 atoms, 36 k-points) on 16 vCPUs (AMD EPYC), summing to 6.7 min.", "Together these used 2.7 vCPU-hours.", "Its runs, timed or not, include those on the perfect crystal, but not any shared ones behind its element's energy."]}}